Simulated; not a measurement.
{"material": "amorphous SiO₂/largely crystalline HfO₂ with an oxide layer of 75% Zr and 25% P", "family": "dipole layers between amorphous silica and largely crystalline hafnia", "design": {"dopant": "P", "codopant": "Zr", "share": 75}, "added_cations_1e14_per_cm2": {"P": 1.81, "Zr": 5.44}, "method": "Learned potentials made this structure. NEP89 quenched the two films, and PET-MAD relaxed them, and then, with every mass set to 25 u, melted the middle of the stack at 5000 K, held it at 3200 K for 4.5 ps, cooled it to 1400 K in 9 ps and then to 100 K, and relaxed it. r²SCAN at 500 eV (PAW, Γ point, dipole correction) then relaxed it for up to 12 steps, towards 0.12 eV/Å. Atoms tagged 0 stayed where the potentials put them, and those tagged 2 moved as one body. The undoped stacks' and crystalline oxides' values were calculated beforehand in the DFT code, with the same PAW files. A threshold shift is the vacuum step of a blank, which is the same stack with a layer of HfO₂, less this stack's. In trials with P alone, no chain of bonds joined the silica to the hafnia in 3 of 16 cells. The shift of such a cell is that of two separate faces with the oxide between them, and not of a bonded gate stack.", "check_against_measurements": "This method missed its check: for six elements, differences between mean shifts were 0.32 V off, where 0.25 was allowed and predicting no change gives 0.44. That supports a large change's direction, and not its size. The other quantities are unchecked. No measured shift was compared for P. No measured shift was compared for Zr.", "limits": "There is no silicon channel, gate metal or fixed charge, and the layer was put at the interface by hand. The potentials have no explicit long-range electrostatics. PET-MAD's energies favour large dipoles more than r²SCAN's do, so it probably exaggerates differences between layers. The slab's free faces can set its gap. The melt's height is fixed by an assumed volume for each oxide, which the added thickness mostly repeats.", "note": "This is one small glass. Its step scatters from glass to glass by 0.6 to 1.2 V, depending on the layer, so only the mean of many is a prediction. A state's shares are as the DFT code divides it among the atoms, and another division would give other shares.", "zero_of_the_shifts": "The blank only adds HfO₂ to HfO₂, which should shift nothing, yet its vacuum step lies 0.26 ± 0.05 V from that of the stack with no layer, for an unknown cause. So the zero of these shifts is unsure by about that much, and those from the blank were mostly more negative than the measured ones. This layer's mean shift is negative from the blank and positive from the stack with no layer, so the calculation doesn't show which way it moves a threshold.", "threshold_shift_of_all_cells_V": {"mean": -0.114, "standard_error": 0.075, "cells": 125, "mean_from_the_stack_with_no_layer": 0.138}, "r2SCAN": {"vacuum_step_hafnia_less_silica_eV": -2.377, "slab_gap_eV": 3.479, "highest_filled_state_shares": {"Si": 0.03, "O": 0.95, "Hf": 0.0, "P": 0.0, "Zr": 0.02}, "lowest_empty_state_shares": {"Si": 0.0, "O": 0.39, "Hf": 0.61, "P": 0.0, "Zr": 0.0}, "threshold_shift_V": 0.984, "largest_force_left_eV_per_angstrom": 0.548, "dopants": {"P": {"effective_coordination_number": 3.94, "oxygen_bond_angstrom": 1.533, "share_of_its_oxygens_on_Si": 0.12, "share_of_its_oxygens_on_Hf": 0.62}, "Zr": {"effective_coordination_number": 4.81, "oxygen_bond_angstrom": 2.047, "share_of_its_oxygens_on_Si": 0.39, "share_of_its_oxygens_on_Hf": 0.39}}, "Si_O_Si_bridges": 43, "oxygens_on_one_Si": 10, "O_O_bonds": 0}, "structure_from_the_learned_potentials": {"cell_angstrom": [10.5, 10.5, 29.0], "elements": "Si O O O O O O O O O Si Si O Si O O O O O Si O O Si Si Si O O Si O O O O O Si Si Si Si O O O Si O Si O O Si O Si O O O O O O O Si Si O O Si O Si Si O O Si O O O O O Si Hf Hf O Hf Hf O O O Hf O Hf O O O O O O O O O O O Hf Hf O O O O O O O O O O O Hf O O O Hf O Hf Hf O Hf O O Hf O Hf Hf O O Hf O O Hf O O Hf Hf O Hf O O O Hf O Hf O O Hf P O O O O O Zr Zr O O O P Zr O Zr O O Zr O O O Zr O O O", "tags": "0100100000001111101000011001101000111101010101101010101100100110000111101112121222122222222111221122211212211212121112121222111221112121111212211111111111111111111111111", "positions_angstrom": [[1.001, 0.464, 6.07], [0.915, 9.111, 9.586], [0.733, 9.462, 5.444], [10.414, 1.648, 5.729], [0.876, 7.917, 11.905], [9.079, 9.995, 8.408], [3.467, 5.588, 7.283], [7.79, 6.24, 5.082], [2.524, 7.428, 5.457], [0.857, 7.606, 7.395], [3.625, 1.691, 6.534], [9.263, 5.832, 5.665], [8.606, 1.336, 12.175], [4.392, 7.154, 12.959], [6.035, 1.8, 12.071], [7.565, 3.856, 12.001], [7.599, 6.495, 11.629], [1.061, 4.887, 7.632], [9.169, 9.313, 11.668], [0.24, 6.236, 8.025], [2.949, 3.075, 7.021], [9.174, 3.035, 7.762], [0.988, 7.881, 5.793], [8.231, 5.096, 11.191], [3.222, 4.765, 11.179], [4.939, 6.402, 5.134], [7.831, 2.153, 5.704], [9.746, 0.297, 11.665], [0.448, 6.548, 9.605], [4.55, 7.909, 7.214], [4.772, 1.788, 9.859], [6.599, 3.22, 7.762], [0.977, 0.293, 7.676], [2.572, 4.368, 7.895], [7.488, 2.31, 11.545], [0.084, 10.317, 8.951], [0.462, 4.619, 12.548], [7.176, 9.137, 10.223], [10.41, 6.859, 5.072], [4.025, 9.878, 16.428], [3.802, 6.824, 6.249], [7.723, 2.29, 9.934], [9.294, 2.764, 6.138], [8.093, 4.782, 9.572], [5.089, 1.95, 5.866], [4.434, 8.15, 10.291], [2.974, 4.476, 9.541], [7.906, 3.385, 8.739], [1.818, 5.164, 11.863], [3.947, 0.714, 7.767], [3.526, 0.847, 12.038], [9.305, 6.053, 7.289], [10.351, 0.824, 10.221], [6.349, 5.993, 7.244], [4.236, 5.825, 11.963], [4.544, 1.922, 11.442], [7.565, 9.588, 8.738], [6.233, 4.165, 5.307], [2.913, 7.568, 10.266], [6.339, 5.727, 5.638], [6.504, 0.295, 8.512], [4.964, 0.46, 8.963], [1.274, 7.758, 10.368], [2.498, 0.951, 5.622], [7.126, 8.416, 7.719], [6.422, 2.822, 6.175], [9.533, 4.225, 5.413], [9.77, 5.15, 11.636], [5.421, 7.151, 9.475], [3.729, 3.316, 11.746], [4.428, 9.647, 9.73], [5.906, 7.376, 7.949], [10.384, 10.433, 18.007], [8.759, 2.546, 19.693], [5.413, 1.026, 18.346], [8.848, 6.833, 23.499], [5.131, 7.723, 19.891], [1.844, 8.087, 21.914], [3.597, 9.243, 20.289], [1.847, 0.113, 22.109], [3.597, 9.499, 22.398], [5.347, 8.087, 21.916], [7.144, 5.332, 17.836], [0.1, 5.683, 23.922], [3.597, 2.876, 23.869], [8.847, 5.361, 22.113], [0.097, 8.123, 23.871], [5.345, 2.837, 21.913], [7.093, 2.875, 23.869], [7.096, 8.126, 23.874], [3.598, 0.436, 23.923], [6.89, 9.679, 16.534], [3.771, 3.995, 20.182], [5.27, 8.962, 18.4], [3.597, 4.248, 22.398], [0.097, 9.498, 22.401], [0.315, 1.57, 19.324], [7.108, 3.835, 20.209], [0.098, 2.875, 23.867], [7.096, 0.436, 23.928], [1.847, 2.838, 21.913], [7.125, 8.866, 20.171], [8.647, 1.061, 18.188], [3.598, 5.686, 23.925], [3.976, 6.874, 17.162], [8.846, 8.088, 21.916], [5.349, 0.112, 22.109], [3.667, 10.429, 18.478], [0.486, 0.18, 12.715], [5.346, 5.362, 22.11], [1.88, 4.313, 18.436], [7.096, 9.498, 22.403], [7.838, 8.818, 14.0], [1.848, 6.833, 23.496], [5.445, 2.49, 19.843], [0.453, 5.632, 16.566], [7.034, 10.315, 18.502], [8.846, 0.111, 22.114], [6.906, 7.086, 16.854], [5.348, 1.583, 23.496], [5.706, 5.998, 19.093], [8.847, 1.584, 23.498], [5.346, 6.833, 23.499], [7.095, 5.686, 23.923], [2.517, 1.429, 17.539], [1.94, 2.695, 19.718], [2.605, 2.603, 14.537], [0.098, 0.436, 23.923], [1.848, 1.585, 23.496], [0.008, 3.959, 20.243], [0.038, 9.275, 20.282], [1.813, 8.138, 19.836], [7.096, 4.249, 22.398], [8.915, 8.995, 18.21], [0.098, 4.249, 22.397], [3.519, 1.445, 19.959], [8.816, 3.886, 18.099], [3.295, 6.747, 19.724], [9.019, 7.903, 19.856], [1.85, 5.363, 22.106], [10.428, 5.091, 18.5], [3.593, 8.126, 23.868], [8.846, 2.837, 21.914], [3.759, 5.229, 18.341], [10.447, 6.221, 15.247], [8.971, 6.532, 15.399], [2.298, 0.032, 14.389], [0.53, 3.033, 12.587], [8.615, 6.244, 18.867], [10.017, 9.972, 16.132], [8.45, 8.64, 15.828], [7.464, 8.39, 12.059], [5.189, 2.221, 15.836], [7.124, 1.284, 20.136], [0.623, 7.585, 14.973], [5.268, 3.612, 16.418], [1.946, 1.661, 13.006], [5.101, 8.197, 11.83], [3.324, 1.208, 15.733], [3.016, 7.84, 13.413], [5.467, 3.671, 18.055], [5.188, 8.083, 16.231], [6.514, 4.399, 16.036], [3.939, 4.355, 16.388], [0.381, 6.79, 19.54], [1.382, 8.858, 13.589], [0.284, 5.245, 14.086], [1.764, 9.43, 18.314], [5.29, 7.236, 14.293]]}, "structure_after_r2SCAN": {"cell_angstrom": [10.5, 10.5, 29.0], "elements": "Si O O O O O O O O O Si Si O Si O O O O O Si O O Si Si Si O O Si O O O O O Si Si Si Si O O O Si O Si O O Si O Si O O O O O O O Si Si O O Si O Si Si O O Si O O O O O Si Hf Hf O Hf Hf O O O Hf O Hf O O O O O O O O O O O Hf Hf O O O O O O O O O O O Hf O O O Hf O Hf Hf O Hf O O Hf O Hf Hf O O Hf O O Hf O O Hf Hf O Hf O O O Hf O Hf O O Hf P O O O O O Zr Zr O O O P Zr O Zr O O Zr O O O Zr O O O", "tags": "0100100000001111101000011001101000111101010101101010101100100110000111101112121222122222222111221122211212211212121112121222111221112121111212211111111111111111111111111", "positions_angstrom": [[1.001, 0.464, 6.07], [0.882, 9.074, 9.595], [0.733, 9.462, 5.444], [10.414, 1.648, 5.729], [0.85, 7.852, 11.921], [9.079, 9.995, 8.408], [3.467, 5.588, 7.283], [7.79, 6.24, 5.082], [2.524, 7.428, 5.457], [0.857, 7.606, 7.395], [3.625, 1.691, 6.534], [9.263, 5.832, 5.665], [8.842, 1.569, 12.263], [4.418, 6.966, 12.809], [6.218, 1.753, 12.09], [7.551, 3.933, 11.965], [7.853, 6.508, 11.406], [1.061, 4.887, 7.632], [8.985, 9.496, 11.858], [0.24, 6.236, 8.025], [2.949, 3.075, 7.021], [9.174, 3.035, 7.762], [0.988, 7.881, 5.793], [8.35, 5.041, 11.091], [3.337, 4.614, 11.097], [4.939, 6.402, 5.134], [7.831, 2.153, 5.704], [9.81, 0.347, 11.765], [0.406, 6.522, 9.614], [4.55, 7.909, 7.214], [4.83, 1.725, 9.898], [6.599, 3.22, 7.762], [0.977, 0.293, 7.676], [2.572, 4.368, 7.895], [7.623, 2.366, 11.576], [0.084, 10.3, 8.957], [0.658, 4.166, 12.209], [7.206, 9.05, 10.206], [10.41, 6.859, 5.072], [4.572, 9.144, 16.073], [3.802, 6.824, 6.249], [7.796, 2.3, 9.958], [9.294, 2.764, 6.138], [8.114, 4.792, 9.498], [5.089, 1.95, 5.866], [4.382, 8.123, 10.235], [3.035, 4.35, 9.496], [7.906, 3.385, 8.739], [1.938, 5.043, 11.786], [3.947, 0.714, 7.767], [3.822, 0.716, 12.156], [9.305, 6.053, 7.289], [10.372, 0.752, 10.266], [6.349, 5.993, 7.244], [4.359, 5.722, 11.736], [4.721, 1.857, 11.484], [7.565, 9.588, 8.738], [6.233, 4.165, 5.307], [2.869, 7.536, 10.237], [6.339, 5.727, 5.638], [6.504, 0.295, 8.512], [4.963, 0.434, 8.95], [1.24, 7.724, 10.373], [2.498, 0.951, 5.622], [7.126, 8.416, 7.719], [6.422, 2.822, 6.175], [9.533, 4.225, 5.413], [9.887, 4.784, 11.494], [5.401, 7.126, 9.463], [3.903, 3.236, 11.762], [4.405, 9.618, 9.689], [5.906, 7.376, 7.949], [11.112, 9.436, 17.585], [9.513, 1.528, 19.212], [6.121, 0.119, 17.902], [9.593, 5.736, 23.025], [5.881, 6.708, 19.396], [2.589, 6.99, 21.441], [4.313, 8.201, 19.834], [2.592, -0.984, 21.636], [4.342, 8.402, 21.925], [6.092, 6.99, 21.443], [7.947, 4.474, 17.11], [0.845, 4.586, 23.449], [4.342, 1.779, 23.396], [9.592, 4.264, 21.639], [0.842, 7.026, 23.398], [6.09, 1.74, 21.44], [7.838, 1.778, 23.395], [7.841, 7.028, 23.4], [4.343, -0.661, 23.449], [7.561, 8.811, 16.146], [4.543, 2.969, 19.658], [5.963, 8.086, 18.002], [4.342, 3.151, 21.925], [0.842, 8.401, 21.927], [1.016, 0.518, 18.939], [7.847, 2.808, 19.785], [0.842, 1.778, 23.394], [7.841, -0.661, 23.454], [2.592, 1.741, 21.44], [7.861, 7.834, 19.702], [9.393, 0.057, 17.714], [4.343, 4.588, 23.452], [4.524, 6.092, 16.852], [9.591, 6.99, 21.443], [6.094, -0.985, 21.635], [4.367, 9.526, 18.136], [0.54, 0.023, 12.811], [6.091, 4.265, 21.636], [2.624, 3.373, 17.992], [7.841, 8.401, 21.929], [8.442, 7.822, 13.786], [2.593, 5.736, 23.023], [6.2, 1.569, 19.356], [1.222, 4.746, 16.204], [7.73, 9.382, 18.085], [9.591, -0.986, 21.64], [7.394, 6.267, 16.336], [6.092, 0.486, 23.023], [6.483, 5.05, 18.488], [9.592, 0.486, 23.025], [6.091, 5.736, 23.025], [7.84, 4.589, 23.449], [3.168, 0.625, 17.328], [2.686, 1.68, 19.207], [2.708, 2.003, 14.679], [0.842, -0.661, 23.45], [2.593, 0.488, 23.023], [0.759, 2.907, 19.776], [0.776, 8.227, 19.803], [2.568, 7.094, 19.355], [7.84, 3.152, 21.924], [9.651, 7.988, 17.73], [0.843, 3.152, 21.924], [4.268, 0.438, 19.624], [9.578, 2.877, 17.632], [4.065, 5.696, 19.365], [9.752, 6.879, 19.387], [2.595, 4.266, 21.633], [11.15, 4.076, 18.088], [4.338, 7.029, 23.395], [9.591, 1.74, 21.441], [4.491, 4.309, 17.86], [10.826, 5.189, 15.064], [9.371, 5.19, 15.58], [2.616, -0.529, 14.175], [1.001, 2.631, 11.95], [9.315, 5.252, 18.378], [10.839, 9.016, 15.632], [9.009, 7.521, 15.536], [7.449, 8.27, 12.029], [5.71, 1.358, 15.288], [7.87, 0.284, 19.671], [0.535, 6.643, 14.65], [6.001, 2.718, 15.884], [2.121, 1.303, 12.989], [4.998, 8.171, 11.784], [3.791, 0.497, 15.426], [3.037, 7.342, 13.517], [6.262, 2.737, 17.49], [5.684, 7.385, 15.892], [7.285, 3.374, 15.408], [4.763, 3.613, 15.871], [1.097, 5.77, 19.105], [1.371, 8.479, 13.723], [0.469, 4.249, 13.866], [2.493, 8.478, 17.892], [5.625, 6.977, 13.892]]}, "run_times": ["melt and quench of 2 cells with the learned potential PET-MAD, 64 runs (169 atoms): 2,249 to 5,240 s each on 4 vCPUs (AMD EPYC, Intel Xeon).", "r²SCAN relaxation, 126 runs (169 atoms): 118 to 813 s each on 16 vCPUs (AMD EPYC, Intel Xeon).", "HSE06 single point, 3 runs (169 atoms): 500 to 731 s each on 16 vCPUs (AMD EPYC)."]}